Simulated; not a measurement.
{"formula": "CsRb3Au6S5", "space_group": "P31m", "property": "electric field gradients and quadrupole couplings", "method": {"name": "r²SCAN+rVV10", "program": "dft", "known_error": "These runs use's own PAW data, which differ from the ground state's."}, "notes": ["The gradients are for atoms at rest. Vzz is the tensor's principal value of largest size. A coupling is the size of eQVzz/h, for the isotope's tabulated quadrupole moment Q (Stone, IAEA, INDC(NDS)-0833, 2021). A site's number counts its element's sites in the structure's order.", "Spin–orbit coupling is left out, which can move the gradients at and beside Au. In our tests it moved some heavy elements' by next to nothing, and Bi's in Bi₂Se₃ by over half.", "The remaining notes are on the crystal's structure and ground state.", "The gap in r²SCAN+rVV10 is typically 20 to 30% too narrow, by our tests.", "With spin–orbit coupling a gap in r²SCAN+rVV10 is usually too narrow, so it needn't be nearer the real one than the gap without."], "caution": "Some of these results are doubtful; see the notes after them.", "values": {"sites": {"Cs": {"Vzz_1e21_V_per_m2": -7.56, "asymmetry": 0.0, "isotope": "133Cs", "quadrupole_coupling_size_MHz": 0.627, "highest_NQR_line_MHz": 0.134}, "Rb": {"Vzz_1e21_V_per_m2": 2.21, "asymmetry": 0.84, "isotope": "87Rb", "quadrupole_coupling_size_MHz": 7.13, "highest_NQR_line_MHz": 3.97}, "Au": {"Vzz_1e21_V_per_m2": -51.5, "asymmetry": 0.08, "Vzz_axis": "towards a neighbouring S", "isotope": "197Au", "quadrupole_coupling_size_MHz": 682, "highest_NQR_line_MHz": 341}, "S1": {"Vzz_1e21_V_per_m2": -2.74, "asymmetry": 0.0, "isotope": "33S", "quadrupole_coupling_size_MHz": 4.61, "highest_NQR_line_MHz": 2.3}, "S2": {"Vzz_1e21_V_per_m2": -12.9, "asymmetry": 0.03, "isotope": "33S", "quadrupole_coupling_size_MHz": 21.6, "highest_NQR_line_MHz": 10.8}}}, "structure": {"cell": {"a": 9.945, "c": 5.11}, "sites": [["Cs", "1a", 0, 0, 0], ["Rb", "3c", 0.4007, 0, 0.3115], ["Au", "6d", 0.1724, 0.717, 0.7833], ["S", "2b", "1/3", "2/3", 1.0445], ["S", "3c", 0.7445, 0, 0.5152]], "relaxed_in": "r²SCAN+rVV10", "starting_structure": "a calculated one, made by putting other elements into a structure from the Materials Project or the Crystallography Open Database and relaxing it with the learned potential PET-OMat"}, "ground_state": {"method": "r²SCAN+rVV10", "program": "dft", "energy_above_hull_meV_per_atom": 12, "magnetic_order": "none"}, "notes_on_the_results": {"notes": ["Among the atoms of Au, Vzz lies along 6 different directions.", "By Löwdin's projections in the DFT code, Au's d orbitals hold 9.69 electrons, and dxy + dx²−y² − (dxz + dyz)/2 − dz² is +0.25, with z along the axis of Vzz. These counts move charge from anions to cations, so they compare only between sites with like neighbours, and to about 0.03 electron. A positive imbalance makes Vzz more positive, but uneven p orbitals, which aren't counted, often outweigh it.", "The gradient at Au is less sure than the known error says. Those of linear gold(I) were 11 to 38% too small, and those of square-planar gold(III) up to 1.9 mm/s off, most of all where the measured one is near zero.", "Where the asymmetry is near 1, Vzz's sign and axis say little."]}, "run_times": {"this_property": ["r²SCAN+rVV10 single point with electric field gradients (15 atoms, 128 k-points): 27 s on 4 vCPUs (Intel Xeon).", "r²SCAN+rVV10 single point (15 atoms, 128 k-points): 11 s on 16 vCPUs (AMD EPYC).", "Together these used 4.7 vCPU-minutes."]}}